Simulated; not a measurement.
{"formula": "CsBr", "space_group": "Pm-3m", "property": "the elastic constants, and the bulk, shear and Young's moduli", "method": {"name": "small strains, starting from the crystal as relaxed in LAK", "program": "VASP 6.6.1", "run_in": "LAK", "as_run": ["VASP strained the relaxed crystal, in LAK."], "in_general": "The cell is strained slightly along each independent direction, its atoms are relaxed, and the elastic constants are read from the stresses, in the ground state's own method and magnetic order. The moduli are Hill's means for a dense polycrystal at 0 K. They say how a perfect crystal gives at first, and nothing of when it yields or breaks. Our DFT code, VASP or ABINIT gives the forces and stresses, and our own scripts fit the constants to them. Outside our DFT code they also relax the atoms, and they correct VASP's stress for its cutoff."}, "notes": ["VASP strained the relaxed crystal, in LAK."], "structure": {"cell": {"a": 4.321}, "sites": [["Cs", "1a", 0, 0, 0], ["Br", "1b", 0.5, 0.5, 0.5]], "relaxed_in": "LAK", "starting_structure": "a measured one from the Crystallography Open Database"}, "values": {"bulk_modulus_in_GPa": 19, "shear_modulus_in_GPa": 10, "Young's_modulus_in_GPa": 26}, "notes_on_the_results": {"notes": ["Elastic constants in GPa (atoms relaxed under strains of about 1%): C₁₁ = 34.0, C₁₂ = 11.7, C₄₄ = 9.5.", "A polycrystal, by Hill's mean: bulk modulus 19.1 GPa, shear modulus 10.2 GPa, Young's modulus 25.9 GPa, Poisson's ratio 0.27."]}, "run_times": {"this_calculation": ["The learned potential PET-OMat, finite-difference Hessian to precondition DFT's relaxation, 2 runs (2 atoms): 1 s each on 4 vCPUs (AMD EPYC).", "VASP, LAK relaxation in a fixed cell for the elastic constants, 2 runs (2 atoms, 256 k-points, 1 step): 35 to 38 s each on 4 vCPUs (AMD EPYC).", "Together these used 5.0 vCPU-minutes."]}}